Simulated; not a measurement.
{"formula": "NaLiGeSe3", "space_group": "Cmcm", "property": "Bader charges", "method": {"name": "r²SCAN+rVV10, with Bader's analysis of the density", "program": "our DFT code", "known_error": "In our tests on over 100 crystals, our DFT code's and VASP's mean charges of an element differed by 0.01 e in the median, and by about 0.3 e at most, in perchlorates, where our DFT code's match a calculation with all the electrons."}, "notes": ["Sites are numbered by element in the order of the structure's list, and are given only where an element's atoms differ by 0.05 e or more.", "A Bader charge is not an oxidation state: in a salt it's usually smaller, and in an alloy it also counts how the atoms share the space.", "Our own script averages the atoms' charges, and gives any maximum of the density on a bond between two like atoms of a non-metal or metalloid to those atoms."], "caution": "The crystal's structure or ground state is in some doubt; see the notes after the results.", "structure": {"cell": {"a": 3.807, "b": 13.546, "c": 10.833}, "sites": [["Na", "4c", 0, 0.2421, 0.25], ["Li", "4a", 0, 0, 0], ["Ge", "4c", 0, 0.5414, 0.25], ["Se", "4c", 0, 0.9241, 0.25], ["Se", "8f", 0, 0.3654, 0.5739]], "relaxed_in": "r²SCAN+rVV10", "starting_structure": "a calculated one from the Alexandria database"}, "values": {"mean_charges_e": {"Na": 0.87, "Li": 0.9, "Ge": 0.96, "Se": -0.91}, "charges_of_unlike_sites_e": {"Se1": -0.85, "Se2": -0.94}, "mean_basin_volumes_Å3": {"Na": 10.2, "Li": 3.9, "Ge": 15.2, "Se": 36.8}}, "ground_state": {"method": "r²SCAN+rVV10", "program": "our DFT code", "energy_above_hull_meV_per_atom": 53, "magnetic_order": "none"}, "notes_on_the_results": {"notes": ["The remaining notes are on the crystal's structure and ground state.", "In r²SCAN+rVV10, a gap as narrow as this crystal's is often half the real one, or less."]}, "run_times": {"this_property": ["Our DFT code, r²SCAN+rVV10 single point with Bader charges (12 atoms, 180 k-points): 49 s on 4 vCPUs (Intel Xeon)."]}}